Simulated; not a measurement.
{"formula": "AgP2", "space_group": "C2/m", "property": "band gap", "method": {"name": "HSE06, without phonons or spin–orbit coupling", "program": "dft", "known_error": "In our tests HSE06 closed several narrow gaps, of up to 0.3 eV, and an optical one of 0.75 eV. A zero can also be false where the real crystal has a lower symmetry."}, "caution": "The crystal's structure or ground state is in some doubt; see the notes after the results.", "structure": {"cell": {"a": 13.272, "b": 3.296, "c": 5.027, "beta": 95.62}, "sites": [["Ag", "4i", 0.1727, 0, 0.3491], ["P", "4i", 0.1323, 0, 0.8346], ["P", "4i", 0.4814, 0, 0.2106]], "relaxed_in": "r²SCAN", "starting_structure": "a calculated one from the Alexandria database"}, "values": {"band_gap_eV": 0.0}, "ground_state": {"method": "r²SCAN", "program": "dft", "energy_above_hull_meV_per_atom": 84, "band_gap_eV": 0.0, "magnetic_order": "none"}, "notes_on_the_results": {"notes": ["The bands touch, cross or nearly do, so any gap is under 0.05 eV.", "The band edges aren't followed once the gap has closed, so how far the bands overlap or have crossed is unknown.", "The remaining notes are on the crystal's structure and ground state.", "Another structure of this formula, a measured one (COD 1509504) in space group P2_1/c, lies 83 meV per atom below the crystal."]}, "run_times": {"this_property": ["HSE06 single point with band energies (6 atoms, 162 k-points, bands at 10 k-points): 15 s on 16 vCPUs (Intel Xeon)."]}}